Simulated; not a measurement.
{"material": "amorphous Si₇₈H₂₂ at 2.140 g/cm³", "nominal_atomic_percent": {"H": 22.0, "Si": 78.0}, "how_its_cells_were_made": "Learned potentials (NEPs) cooled 6 melts of about 118 atoms (starting temperature 2000 to 2300 K) at 4.6 to 290 K/ps, at the stated density. Of several coolings of each, the amorphous one of lowest energy was annealed by the learned potential PET-MAD. The amorphous ones were 6 from NEP89. VASP, in r²SCAN+rVV10 without spin, then relaxed each glass's atoms at 0 K. Springs hindered gas molecules from forming while it was hot. The density is an input. So fast a quench leaves far more dangling bonds than a real film has, and the composition may really crystallise or unmix.", "cell": "Number 5 of 6. One cell's values scatter about the glass's.", "atoms_in_the_cell": {"H": 26, "Si": 93}, "structure": {"method": "A learned potential's quench, last relaxed in r²SCAN+rVV10 by our DFT code.", "cubic_cell_side_angstrom": 12.697, "positions_angstrom": {"H": [[8.67, 10.97, 7.55], [10.89, 7.78, 0.68], [1.17, 2.53, 12.42], [7.97, 0.0, 5.58], [9.71, 9.32, 2.11], [8.96, 6.98, 1.98], [0.58, 5.06, 9.24], [2.19, 8.23, 0.02], [11.75, 5.92, 6.8], [10.4, 2.12, 1.5], [4.54, 8.54, 11.96], [10.97, 6.61, 3.23], [1.05, 6.92, 1.59], [0.6, 5.4, 5.11], [4.46, 4.2, 12.06], [7.88, 10.67, 2.3], [3.25, 2.94, 12.56], [4.68, 8.82, 4.69], [10.98, 0.46, 1.38], [4.74, 5.3, 9.56], [12.08, 4.65, 11.54], [0.94, 6.28, 11.97], [2.49, 4.37, 10.81], [0.2, 0.72, 0.95], [9.57, 8.39, 4.08], [7.83, 6.92, 3.92]], "Si": [[10.14, 9.08, 0.7], [2.82, 7.71, 9.73], [8.94, 3.88, 2.81], [10.87, 3.95, 12.08], [5.58, 2.33, 1.86], [5.22, 2.47, 10.2], [2.0, 10.56, 2.68], [2.74, 12.44, 3.78], [4.64, 6.02, 6.47], [7.16, 9.69, 5.76], [3.81, 10.95, 1.3], [6.5, 3.54, 8.52], [6.83, 7.38, 9.32], [8.32, 12.09, 2.09], [3.18, 4.43, 7.62], [10.82, 8.79, 7.52], [0.19, 10.84, 5.73], [1.76, 1.57, 9.28], [1.36, 4.9, 3.92], [9.85, 11.11, 9.76], [10.9, 0.84, 4.49], [7.62, 10.96, 8.95], [2.23, 1.71, 2.58], [2.95, 3.24, 4.22], [3.29, 9.97, 9.43], [1.61, 7.47, 7.68], [4.28, 9.91, 7.31], [9.33, 10.2, 6.36], [4.96, 5.57, 12.34], [1.41, 7.64, 11.6], [10.54, 8.83, 9.78], [6.42, 9.18, 7.93], [8.24, 8.64, 12.16], [0.3, 3.04, 3.02], [11.14, 1.8, 11.1], [10.85, 11.89, 6.05], [7.24, 5.23, 12.64], [10.2, 12.34, 11.69], [9.23, 2.41, 4.58], [0.15, 1.93, 5.19], [0.91, 5.1, 7.77], [10.75, 12.69, 8.22], [0.35, 9.54, 7.62], [2.1, 6.68, 2.61], [4.73, 4.13, 3.05], [12.5, 9.23, 11.02], [6.78, 10.5, 11.8], [7.97, 5.49, 4.31], [7.98, 12.43, 12.47], [4.8, 6.62, 10.28], [3.09, 3.45, 9.79], [4.96, 0.45, 9.0], [11.66, 10.66, 12.67], [1.6, 12.61, 10.88], [1.6, 0.04, 5.74], [7.28, 1.91, 11.67], [6.92, 0.16, 7.84], [3.65, 1.76, 0.66], [2.11, 8.55, 4.0], [6.5, 0.55, 3.06], [12.54, 9.17, 4.07], [12.08, 3.27, 7.06], [10.82, 7.62, 4.33], [7.74, 7.13, 1.15], [7.49, 3.21, 0.97], [5.13, 9.33, 0.4], [10.98, 3.48, 1.7], [9.73, 3.32, 6.65], [5.68, 11.58, 6.13], [10.58, 6.78, 6.46], [4.92, 11.61, 3.39], [6.66, 5.74, 7.76], [4.86, 11.37, 10.54], [5.81, 9.41, 3.89], [12.39, 10.63, 2.2], [5.88, 4.7, 4.92], [4.26, 6.1, 1.83], [3.01, 0.71, 7.53], [8.68, 5.44, 6.53], [3.28, 8.05, 6.12], [8.98, 4.99, 11.05], [3.7, 2.58, 6.32], [0.36, 1.28, 12.28], [6.03, 2.78, 6.31], [1.05, 10.66, 9.64], [3.53, 12.39, 12.22], [10.71, 12.3, 2.56], [12.16, 1.75, 8.91], [7.31, 1.25, 5.07], [8.95, 1.55, 8.07], [8.88, 7.29, 10.4], [5.79, 7.88, 2.11], [8.38, 2.99, 9.83]]}}, "density": {"method": "It's an input.", "g_per_cm3": 2.14}, "pressure": {"method": "The static pressure at that density, in r²SCAN+rVV10 by our DFT code.", "known_error": "It was within 1.5 GPa of VASP's in 19 films. It depends on the quench, and isn't a prediction of a deposited film's stress.", "gpa": 1.4}, "thermal_conductivity": {"method": "Calculated by the harmonic theory of Allen and Feldman, in r²SCAN+rVV10 without spin, by our plane-wave PAW DFT code. That relaxed the cell's atoms again at its volume, to 0.003 eV/Å, and found its force constants by perturbation theory, at 500 eV and the k-point (¼, ¼, ¼). They were interpolated to 4×4×4 wavevectors, with the long-ranged forces of the Born charges. A mode's diffusivity sums its couplings to the others by the heat flux, and we gave that sum's delta function a Gaussian's standard deviation of 1.1 meV, which is four spacings of the lower half of the modes. The modes have Bose–Einstein statistics, and the structure is frozen at every temperature. Anharmonicity, the long free paths of sound waves, any electrons' heat and a film's interfaces are left out.", "known_error": "It failed its check, and can read far too low. For 17 films of silicon nitride, silicon and carbon at room temperature, it gave a median 0.7 of the measured value, and 0.4 to 1.0 for eight in ten. It told them apart no better than one constant does. Hydrogenated silicon came out at a third of the measured value, and a bulk diamond-like carbon at under a tenth. Three carbon films read 0.8 to 1.5 at room temperature, and 0.4 to 0.9 at 100 K.", "cautions": ["Some of these results are doubtful; see the notes after them."], "at_300_k_w_per_m_k": 0.596, "along_x_y_and_z_at_300_k_w_per_m_k": [0.635, 0.567, 0.587], "by_temperature_w_per_m_k": {"100 K": 0.369, "150 K": 0.474, "200 K": 0.535, "250 K": 0.573, "300 K": 0.596, "400 K": 0.623, "500 K": 0.637, "600 K": 0.645}, "notes_on_the_results": {"cautions": ["In this cell, halving or doubling the Gaussian changes the value at 100 K by 11%."]}}, "dielectric_response": {"method": "Perturbation theory in r²SCAN+rVV10 by our DFT code, on a shifted 2×2×2 mesh, with the ions' part from the harmonic modes at Γ. One soft mode can dominate that part in a cell.", "known_error": "These weren't checked against measurements, and defect levels in a quenched cell's gap can inflate them. In 16 cells the electronic constant was a median 7% above that of a method in VASP, and the static one 11%.", "electronic_dielectric_constant": 14.1, "static_dielectric_constant": 16.6, "mean_born_charges_e": {"H": -0.66, "Si": 0.18}}, "run_times": ["r²SCAN+rVV10 relaxation, perturbation theory with a field and Allen–Feldman sums in our DFT code (119 atoms): 2,119 s on 16 vCPUs (AMD EPYC)."]}